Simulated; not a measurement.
{"formula": "Ag2NiPO4", "space_group": "Pmn2_1", "property": "Bader charges", "method": {"name": "r²SCAN+U (U = 2.4 eV on Ni), with Bader's analysis of the density", "program": "our DFT code", "known_error": "In our tests on over 100 crystals, our DFT code's and VASP's mean charges of an element differed by 0.01 e in the median, and by about 0.3 e at most, in perchlorates, where our DFT code's match a calculation with all the electrons."}, "notes": ["A Bader charge is not an oxidation state: in a salt it's usually smaller, and in an alloy it also counts how the atoms share the space.", "Our own script averages the atoms' charges, and gives any maximum of the density on a bond between two like atoms of a non-metal or metalloid to those atoms.", "Electrons between the atoms, as in an electride, count as an atom's unless the density has a maximum there.", "The remaining notes are on the crystal's structure and ground state.", "r²SCAN+U can choose the wrong magnetic order, or give one to a crystal that really has none."], "caution": "The crystal's structure or ground state is in some doubt; see the notes after the results.", "values": {"mean_charges_e": {"Ag": 0.39, "Ni": 1.32, "P": 3.86, "O": -1.49}, "mean_basin_volumes_Å3": {"Ag": 20.2, "Ni": 10.5, "P": 2.8, "O": 12.7}}, "structure": {"cell": {"a": 6.208, "b": 7.123, "c": 4.735}, "sites": [["Ag", "4b", 0.235, 0.1093, 0], ["Ni", "2a", 0, 0.6579, 0.0077], ["P", "2a", 0, 0.3966, 0.5307], ["O", "2a", 0, 0.4003, 0.8553], ["O", "2a", 0, 0.6007, 0.4193], ["O", "4b", 0.1998, 0.2867, 0.4289]], "relaxed_in": "r²SCAN+U (U = 2.4 eV on Ni)", "starting_structure": "a calculated one from the Alexandria database"}, "ground_state": {"method": "r²SCAN+U", "program": "our DFT code", "energy_above_hull_meV_per_atom": 183, "magnetic_order": "antiferromagnetic"}, "notes_on_the_results": {"notes": ["The remaining notes are on the crystal's structure and ground state.", "The crystal comes out as a metal with its U, which suits insulators: a U favours moments, and an order of charges or orbitals that would open a gap can be missed."]}, "run_times": {"this_property": ["Our DFT code, r²SCAN+U single point with Bader charges (32 atoms, 245 k-points, spin-polarised): 4.9 min on 16 vCPUs (AMD EPYC)."]}}